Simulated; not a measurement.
{"formula": "HfTi3Zn8", "space_group": "P3m1", "property": "orbital make-up of the electronic states", "method": {"name": "r²SCAN, with Löwdin's projections of the states", "program": "our DFT code", "known_error": "In our tests on 61 crystals, our DFT code and VASP agreed within 0.05 eV on a centre and 1 point on a share nine times in ten, but another choice of orbitals often changes a share by 10 to 60% of itself, and typically moves a centre by 0.1 eV, or by 0.3 for an early metal's d and 0.7 for a metal's p."}, "notes": ["Our DFT code projects the states on free atoms' orbitals, made orthogonal by Löwdin's method, and our own script averages over energy, so counts and shares are approximate.", "A shell's centre is the mean energy of the middle 80% of its filled states, over all its element's atoms, and its marks are the means around their 10% and 90% points. Its count includes its share of the bonds, so a formally empty shell has one too.", "In our tests against measurement (in arXiv:1505.05245 and arXiv:2007.11150), r²SCAN put the d states of Zn and Cd 1.6 to 3.2 eV too high.", "Energies are from the Fermi level, and states are counted down to −17 eV. A shell may have gaps between its marks, so its centre is a mean and needn't be a level. Weight in a distant band can pull a mark far out, and the centre too.", "Densities of states are of both spins, and are converged to about 5%, except beside narrow peaks and in dips. Those at the Fermi level are averaged over about 0.1 eV, so beside a steep edge they take in its tail.", "The rest of the states lies in shells that aren't named, such as most elements' outer s, or in no orbital, as between the atoms. Most metals' empty p shells aren't projected on, so their neighbours' counts and shares take in part of that weight.", "These states are calculated without spin–orbit coupling, which would split Hf 5d.", "The remaining notes are on the crystal's structure and ground state.", "r²SCAN can give a metal moments that are too large, or that the real one lacks, and can choose the wrong order."], "values": {"filled_shells": {"Hf 5d": {"electrons_per_atom": 3.7, "centre_eV": -2.0, "lower_mark_eV": -6.2, "upper_mark_eV": -0.5}, "Ti 3d": {"electrons_per_atom": 3.1, "centre_eV": -1.29, "lower_mark_eV": -4.2, "upper_mark_eV": -0.3}, "Zn 3d": {"electrons_per_atom": 9.9, "centre_eV": -7.54, "lower_mark_eV": -8.2, "upper_mark_eV": -6.9}}, "states_at_the_fermi_level_per_eV_per_atom": 0.47, "mean_states_per_eV_per_atom_in_ranges_from_the_fermi_level": {"−1.5 to 0 eV": 0.68, "−0.3 to 0 eV": 0.44, "0 to 0.3 eV": 0.41, "0 to 1.5 eV": 0.54}, "shares_at_the_fermi_level_percent": {"Ti 3d": 53, "Hf 5d": 15, "Zn 3d": 2, "the rest": 30}, "states_at_the_fermi_level_per_eV_per_atom_of_its_element": {"Hf 5d": 0.83, "Ti 3d": 1.01, "Zn 3d": 0.015}}, "structure": {"cell": {"a": 5.062, "c": 8.173}, "sites": [["Hf", "1a", 0, 0, 0], ["Ti", "1a", 0, 0, 0.3721], ["Ti", "1b", "1/3", "2/3", 0.5003], ["Ti", "1b", "1/3", "2/3", 0.8652], ["Zn", "1c", "2/3", "1/3", 0.436], ["Zn", "1c", "2/3", "1/3", 0.9348], ["Zn", "3d", 0.4953, 0.5047, 0.1874], ["Zn", "3d", 0.8378, 0.1622, 0.6829]], "relaxed_in": "r²SCAN", "starting_structure": "a calculated one from the Alexandria database"}, "ground_state": {"method": "r²SCAN", "program": "our DFT code", "energy_above_hull_meV_per_atom": 0, "magnetic_order": "ferromagnetic"}, "notes_on_the_results": {"notes": ["Within 1.5 eV of the Fermi level the density of states, per eV and atom and averaged over about 0.1 eV, is highest (1.06) at −1.00 eV. It stays above half of that from −1.63 to −0.48 eV, which reaches beyond those 1.5 eV. Within 1.5 eV of the Fermi level it is lowest (0.34) at +0.35 eV."]}, "run_times": {"this_property": ["Our DFT code, r²SCAN single point with density of states (12 atoms, 320 k-points, 1,800-point k-mesh for the density of states, spin-polarised): 95 s on 16 vCPUs (AMD EPYC)."]}}